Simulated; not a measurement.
{"formula": "Cs2AgRuCl6", "space_group": "Fm-3m", "property": "Bader charges", "method": {"name": "r²SCAN+rVV10, with Bader's analysis of the density", "program": "our DFT code", "known_error": "In our tests on over 100 crystals, our DFT code's and VASP's mean charges of an element differed by 0.01 e in the median, and by about 0.3 e at most, in perchlorates, where our DFT code's match a calculation with all the electrons."}, "notes": ["A Bader charge is not an oxidation state: in a salt it's usually smaller, and in an alloy it also counts how the atoms share the space.", "Our own script averages the atoms' charges, and gives any maximum of the density on a bond between two like atoms of a non-metal or metalloid to those atoms.", "The remaining notes are on the crystal's structure and ground state.", "Without a U, the gap in r²SCAN+rVV10 of a compound with moments on an open d shell can be several times too narrow.", "r²SCAN+rVV10 can choose the wrong magnetic order, or give one to a crystal that really has none."], "caution": "The crystal's structure or ground state is in some doubt; see the notes after the results.", "structure": {"cell": {"a": 10.142}, "sites": [["Cs", "8c", 0.25, 0.25, 0.25], ["Ag", "4a", 0, 0, 0], ["Ru", "4b", 0.5, 0.5, 0.5], ["Cl", "24e", 0.2644, 0, 0]], "relaxed_in": "r²SCAN+rVV10", "starting_structure": "a calculated one from the Alexandria database"}, "values": {"mean_charges_e": {"Cs": 0.87, "Ag": 0.71, "Ru": 1.2, "Cl": -0.61}, "mean_basin_volumes_Å3": {"Cs": 34.3, "Ag": 18.0, "Ru": 13.7, "Cl": 26.8}}, "ground_state": {"method": "r²SCAN+rVV10", "program": "our DFT code", "energy_above_hull_meV_per_atom": 3, "magnetic_order": "antiferromagnetic"}, "notes_on_the_results": {"notes": ["The remaining notes are on the crystal's structure and ground state.", "The ground state leaves out spin–orbit coupling, which is strong on Ru, and can change or remove the moments, and with them the order and any gap."]}, "run_times": {"this_property": ["Our DFT code, r²SCAN+rVV10 single point with Bader charges (20 atoms, 108 k-points, spin-polarised): 17 s on 16 vCPUs (AMD EPYC)."]}}